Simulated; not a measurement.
{"material": "amorphous Si₈₈Ti₁₂ oxide", "family": "silicate glasses and oxynitrides", "design": {"base": "Si", "second": "Ti", "second_percent": 12, "third": null, "third_percent": 0, "fourth": null, "fourth_percent": 0, "nitrogen": 0}, "nominal_atomic_percent": {"O": 66.67, "Si": 29.33, "Ti": 4.0}, "method": "The learned potential PET-MAD-S 1.6 cooled 6 melts of about 99 atoms (starting temperature 4200 to 4500 K) at 91 to 99 K/ps, with its pressure corrected to DFT's, to 45% of their starting temperature, and then to 300 K in a few ps. r²SCAN+rVV10 then relaxed each glass's atoms and volume at 0 K. Springs kept the hot anions from pairing. So fast a quench leaves more disorder than a real glass has, and the composition may really crystallise or unmix. VASP then calculated the cells in r²SCAN+rVV10 at one k-point, without spin. A cell counts as relaxed if no force is over 0.15 eV/Å. A learned potential proposes how the ions follow a strain or a field, and directions in which it slides are pinned. That can leave one cell's modulus a fifth too high. The moduli are Voigt's averages, an upper bound. Neighbours are counted within 1.32 times the cation's usual distance to its three nearest anions, and their means are over the cations. The mean bond length averages each kind of bond's median. The formation energy is from the elements' crystals and molecules, whose runs had their own cutoff and k-meshes, with no correction. The electrons' responses are plain r²SCAN's. The spectrum is VASP's, of independent electrons on a 2×2×2 mesh, with the empty bands raised by HSE06's shift. Tauc's line is fitted where α is 30,000 to 100,000 per cm, and no gap is given where it ends well below the cells' lowest transitions. The index is at 633 nm, from ε∞ in a finite field, with that spectrum's dispersion.", "check_against_measurements": {"summary": "Against measurements on dense films and bulk glasses of oxides and oxynitrides, this method's mean error, and its root-mean-square error in a change, were: density 1% low and 5% (45 cases); Young's modulus 18% low and 21% (29 cases); index 1% high and 3% (34 cases); dielectric constant κ 3% low and 37% (76 cases); Tauc gap 13% low and 23% (31 cases, and 1 with no value). Over amorphous materials of all sorts, they were 1% high and 2% for 50 bond lengths, and 1% high and 13% for 53 coordination numbers. No formation energy or thermal conductivity was compared.", "properties": {"density": {"bar": "met", "least_change_taken_as_resolved": "12%"}, "Young's modulus": {"bar": "missed, with an error in a change of 21% (23% among films), against a bar of 11% and 64% for predicting no change", "least_change_taken_as_resolved": "26%"}, "refractive index": {"bar": "missed, with an error in a change of 4.1% among films, against a bar of 3.5% and 19% for predicting no change", "least_change_taken_as_resolved": "7%"}, "dielectric constant κ": {"bar": "missed, with an error in a change of 37% (45% among films), against a bar of 15% and 90% for predicting no change", "least_change_taken_as_resolved": "57%"}, "Tauc gap": {"bar": "missed, with an error in a change of 23%, against a bar of 9% and 39% for predicting no change", "least_change_taken_as_resolved": "26%"}, "mean bond length": {"bar": "missed, with an error in a change of 2.7% among films, against a bar of 2% and 22% for predicting no change", "least_change_taken_as_resolved": "4%"}, "mean coordination number": {"bar": "missed, with an error in a change of 13% (15% among films), against a bar of 10% and 69% for predicting no change", "least_change_taken_as_resolved": "17%"}}}, "density_g_per_cm3": {"mean": 2.436, "standard_error": 0.033, "cells": 5}, "youngs_modulus_gpa": {"mean": 70.371, "standard_error": 4.265, "cells": 5}, "refractive_index": {"mean": 1.557, "standard_error": 0.016, "cells": 3}, "static_dielectric_constant": {"mean": 4.687, "standard_error": 0.295, "cells": 3}, "tauc_gap_ev": {"mean": 5.174, "standard_error": 0.235, "cells": 3}, "mean_coordination": {"mean": 4.048, "standard_error": 0.023, "cells": 5}, "mean_bond_length_angstrom": {"mean": 1.648, "standard_error": 0.002, "cells": 5}, "formation_energy_ev_per_atom": {"mean": -2.997, "standard_error": 0.007, "cells": 5}, "reuss_lower_bound_on_youngs_modulus_gpa": 64.536, "neighbours": {"O": {"Si": {"number": 1.761, "median_distance_angstrom": 1.621}, "Ti": {"number": 0.264, "median_distance_angstrom": 1.83}}, "Si": {"O": {"number": 4.007, "median_distance_angstrom": 1.621}}, "Ti": {"O": {"number": 4.35, "median_distance_angstrom": 1.83}}}, "spectrum": {"note": "Near and below the gap it includes the defect states that so fast a quench leaves.", "photon_energy_ev": [4.2, 4.7, 5.2, 5.7, 6.2, 6.7, 7.2, 7.7, 8.2], "epsilon_2": [0.0, 0.0, 0.028, 0.325, 0.736, 0.807, 0.716, 0.762, 0.752]}, "notes_on_the_results": {"remarks": ["1 of the 6 melts ended with a void, as over 6% of its volume lies over 2.5 Å from any atom, and is left out.", "HSE06's highest filled and lowest empty levels at Γ, which may be a defect's, lie 5.13, 5.18, 5.48 eV apart in the cells. It puts the six levels on each side of the gap 1.35 eV further apart, on average, than r²SCAN does.", "Tauc's line is fitted to the cells' mean r²SCAN spectrum of independent electrons, raised by that much, where α is 30,000 to 100,000 cm⁻¹. α first reaches 10,000 cm⁻¹ at 5.45 eV and 100,000 cm⁻¹ at 5.95 eV.", "The cells' own indices are 1.556, 1.585, 1.531, and those cells' mean density is 2.430 g/cm³."]}, "run_times": ["melt and quench on the learned potential PET-MAD-S 1.6 (with VASP's single points, to correct its pressure), 6 runs (99 atoms): 4,666 to 8,478 s each on 4 vCPUs (AMD EPYC).", "r²SCAN+rVV10 relaxation in VASP, 6 runs (99 atoms): 265 to 2,709 s each on 16 vCPUs (AMD EPYC, Intel Xeon).", "r²SCAN response to a field in VASP, 4 runs (99 atoms): 759 to 1,898 s each on 16 vCPUs (AMD EPYC, Intel Xeon).", "r²SCAN response to a field in VASP (again, by damped steps, as the Born charges had missed their sum rule), 4 runs (99 atoms): 1,557 to 2,260 s each on 16 vCPUs (AMD EPYC, Intel Xeon).", "r²SCAN+rVV10 force constants in VASP, 4 runs (99 atoms): 568 to 784 s each on 16 vCPUs (AMD EPYC, Intel Xeon).", "r²SCAN+rVV10 elastic constants in VASP, 6 runs (99 atoms): 838 to 3,822 s each on 16 vCPUs (AMD EPYC, Intel Xeon).", "HSE06 levels in VASP, 4 runs (99 atoms): 162 to 326 s each on 16 vCPUs (AMD EPYC, Intel Xeon).", "r²SCAN optical spectrum in VASP, 4 runs (99 atoms): 366 to 592 s each on 16 vCPUs (AMD EPYC, Intel Xeon)."]}